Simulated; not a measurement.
{"formula": "Ga2Te5", "space_group": "Cmc2_1", "property": "second-order optical susceptibility", "method": {"name": "r²SCAN perturbation theory to third order, for the electrons at low frequency with the ions held, on the structure from r²SCAN+rVV10", "program": "The DFT code, with our own scripts for the figures over directions", "known_error": "In our tests on CdTe, ZnGeP₂, GaAs and ZnO, whose gaps in r²SCAN are under 1.5 eV, the largest entries were 1.2, 1.2, 1.35 and 3.2 times those measured with infrared light (ZnO's by Zu et al., arXiv:2304.14532), and a smaller entry was far rougher."}, "notes": ["The response has local fields but no excitons, and keeps r²SCAN's own gap, which is about 1.0 eV on its k-mesh, though a mesh can miss the band edges.", "d is half of χ⁽²⁾, in Voigt's notation with x, y and z along a, b and c. Symmetry, and Kleinman's at low frequency, gives the entries that aren't listed, and all change sign in the inverted crystal.", "A powder's d is Kurtz and Perry's root mean square over orientations, which ignores phase matching. The largest d is a size, without its sign.", "A direction in square brackets is a lattice vector's.", "The values leave out spin–orbit coupling.", "The remaining notes are on the crystal's structure and ground state.", "Without spin–orbit coupling, a narrow gap in r²SCAN+rVV10 of a compound of Sb, Te, Hg or Tl can be too wide as well as too narrow."], "caution": "The crystal's structure or ground state is in some doubt; see the notes after the results.", "values": {"powder_d_pm_per_V": 204, "largest_d_with_pump_and_harmonic_polarised_alike_pm_per_V": 331, "light_polarised_for_that_d": "along [201]", "d_pm_per_V": {"d33": -315, "d31": -195, "d32": -0.72}, "refractive_indices_for_light_polarised": {"along a": 4.205, "along b": 3.157, "along c": 3.366}, "miller_ratio_pm_per_V": 0.118}, "structure": {"cell": {"a": 4.163, "b": 16.073, "c": 13.551}, "sites": [["Ga", "4a", 0, 0.0042, 0], ["Ga", "4a", 0, 0.3868, 0.343], ["Te", "4a", 0, 0.014, 0.802], ["Te", "4a", 0, 0.1442, 0.5707], ["Te", "4a", 0, 0.239, 0.2692], ["Te", "4a", 0, 0.3083, 0.9193], ["Te", "4a", 0, 0.3969, 0.5416]], "relaxed_in": "r²SCAN+rVV10", "starting_structure": "a guess, made by putting other elements into another crystal's structure, and relaxing or resizing it with learned potentials"}, "ground_state": {"method": "r²SCAN+rVV10", "program": "dft", "energy_above_hull_meV_per_atom": 8, "magnetic_order": "none"}, "notes_on_the_results": {"notes": ["Miller's ratio is the powder's d over the cube of the mean linear susceptibility. The run bounds its own numerical error at 0.10 pm/V in an entry of d.", "The remaining notes are on the crystal's structure and ground state.", "The crystal lies 8 meV per atom above another structure of this formula, one from the Materials Project in space group I4/m."]}, "run_times": {"this_property": ["r²SCAN DFPT Raman tensors and χ⁽²⁾ with their ground state (14 atoms, 24 k-points, 192-point k-mesh for the density and further k-points of its own for the field's response): 40 min on 16 vCPUs (Intel Xeon)."]}}